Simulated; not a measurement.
{"formula": "HPOF2", "space_group": "Pbca", "property": "band gap", "method": {"name": "HSE06, without phonons or spin–orbit coupling, but for the values that name the coupling", "program": "dft", "known_error": "In our tests on crystals of molecules or rare-gas atoms, HSE06's gap was 2 to 4.6 eV narrower than our G₀W₀'s and 3.8 narrower than one measured band gap, though 0.3 above one edge of absorption."}, "notes": ["HSE06's band edges were sought on its k-mesh, at points where the ground state's bands lie at or near their edges, and where its own levels pointed to a narrower gap. So a place that symmetry doesn't fix is usually taken from those bands, and is only rough.", "Coordinates of k are in the reciprocal axes of the conventional cell."], "values": {"band_gap_eV": 8.99, "gap_type": "indirect, but nearly direct", "valence_top_at": "near k = (0.23, 0.17, 0.08)", "conduction_bottom_at": "near k = (0, 0.07, 0)", "least_direct_gap_eV": 9.01, "least_direct_gap_at": "near k = (0, 0.07, 0)", "band_gap_with_spin_orbit_eV": 8.99}, "structure": {"cell": {"a": 5.882, "b": 6.232, "c": 14.02}, "sites": [["H", "8c", 0.0764, 0.1529, 0.1837], ["P", "8c", 0.0587, 0.6864, 0.8536], ["O", "8c", 0.2281, 0.5812, 0.7936], ["F", "8c", 0.1108, 0.026, 0.601], ["F", "8c", 0.1582, 0.7155, 0.4461]], "relaxed_in": "r²SCAN+rVV10", "starting_structure": "a calculated one from the Materials Project"}, "ground_state": {"method": "r²SCAN+rVV10", "program": "dft", "energy_above_hull_meV_per_atom": 26, "band_gap_eV": 7.78, "magnetic_order": "none"}, "notes_on_the_results": {"notes": ["At their nearest, the two edges' k-points lie 0.27 Å⁻¹ apart.", "Spin–orbit coupling doesn't change the gap in r²SCAN on this structure, and so is taken not to change HSE06's."]}, "run_times": {"this_property": ["HSE06 single point with band energies (40 atoms, 12 k-points, bands at 8 k-points): 27 s on 16 vCPUs (AMD EPYC).", "r²SCAN single point (40 atoms, 18 k-points): 12 s on 4 vCPUs (AMD EPYC).", "r²SCAN single point (40 atoms, 80 k-points): 13 s on 16 vCPUs (AMD EPYC).", "r²SCAN single point with band energies, 3 runs (40 atoms, 18 k-points): from 6 s (bands at 14 k-points) to 15 s (bands at 49 k-points) on 16 vCPUs (AMD EPYC), summing to 29 s.", "r²SCAN+SOC single point with band energies (40 atoms, 18 k-points, with a search for the band edges over many further k-points): 32 s on 16 vCPUs (AMD EPYC).", "Together these used 28 vCPU-minutes.", "Of these, the runs added for a study of the band edges with spin–orbit coupling (methods run: r²SCAN, r²SCAN+SOC) used 21 vCPU-minutes.", "A calculation may also rest on runs that weren't added for it."]}}